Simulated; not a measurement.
{"formula": "NbS2", "space_group": "P6_3/mmc", "property": "band gap and magnetic moments under pressure", "method": {"name": "r²SCAN+rVV10, from cells of slightly less and more volume with the shape and atoms relaxed, at 0 K", "program": "dft", "known_error": "In our tests of r²SCAN on nine mostly stiff crystals without moments, the gap's dE/d ln V was on average 1.0 eV from the measured one and its dE/dP 7 meV per GPa, though a soft crystal's error per GPa can be many times that, and those tests say nothing of a magnet's slopes."}, "notes": ["Its molecules, chains or layers are only weakly bound to one another, so the modulus, and any slope per GPa, is rough.", "The remaining notes are on the crystal's structure and ground state.", "r²SCAN+rVV10 can choose the wrong magnetic order, or give one to a crystal that really has none."], "caution": "Some of these results are doubtful; see the notes after them.", "structure": {"cell": {"a": 3.34, "c": 12.139}, "sites": [["Nb", "2b", 0, 0, 0.25], ["S", "4f", "1/3", "2/3", 0.1216]], "relaxed_in": "r²SCAN+rVV10", "starting_structure": "a calculated one from the Materials Project"}, "values": {"gap_slope_with_pressure_meV_per_GPa": -16.0, "gap_slope_with_log_volume_eV": 0.59, "least_direct_gap_slope_with_log_volume_eV": 0.41, "log_moment_slope_with_log_volume": 0.79, "hydrostatic_bulk_modulus_GPa": 36.8}, "measured": ["Measured on NbS2 (3-layer polytype, R3m): bulk modulus 57 GPa (powder X-ray diffraction in a diamond anvil cell to 14 GPa).", "Measured on NbS2 (phase not stated): bulk modulus 57 GPa."], "ground_state": {"method": "r²SCAN+rVV10", "program": "dft", "energy_above_hull_meV_per_atom": 0, "band_gap_eV": 0.15, "magnetic_order": "antiferromagnetic"}, "notes_on_the_results": {"notes": ["With 1% less and more volume (steps of 0.01 in ln V), and the shape and atoms relaxed, in the same magnetic order, the pressure changes by +0.40 and −0.34 GPa, which is a bulk modulus of 36.8 GPa. Each 1% of volume changes a by 0.11% and c by 0.78%.", "The r²SCAN+rVV10 gap changes by −7 meV when squeezed and by +5 meV when stretched, so dE/d ln V is 0.59 eV and dE/dP is −16.0 meV per GPa.", "The least direct gap changes by −4 meV when squeezed and by +4 meV when stretched, so its dE/d ln V is 0.41 eV and its dE/dP is −11.1 meV per GPa.", "The integral of the spin density's size, which is 0.23 μB per atom, changes by −0.82% when squeezed and by +0.76% when stretched, so d ln m/d ln V is 0.79.", "A slope of under 1 eV in the volume is within the method's error, so even its sign is unsure.", "The remaining notes are on the crystal's structure and ground state.", "In its magnetic order, a distortion shifts atoms by up to 0.02 Å, which is averaged out in the structure that is given.", "Calculated moments can open a gap as narrow as this crystal's in one that is really a metal, as r²SCAN's do in TaSe₂, though a real gap may also be wider."]}, "run_times": {"this_property": ["r²SCAN+rVV10 relaxation in a fixed cell, 6 runs (24 atoms, 108 k-points, spin-polarised): from 27 s (1 step) to 78 s (6 steps) on 16 vCPUs, summing to 6.2 min.", "r²SCAN+rVV10 single point with band energies, 3 runs (24 atoms, 108 k-points, bands at 65 k-points, spin-polarised): 30 to 33 s each on 16 vCPUs (AMD EPYC), summing to 95 s.", "Together these used 2.1 vCPU-hours."]}}